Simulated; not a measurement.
{"formula": "GaAlP2", "space_group": "I-42d", "property": "point defect", "of": {"defect": "Ga on Al's site"}, "method": {"name": "r²SCAN supercell at one k-point, searched from several starting structures in PBEsol, corrected for its size, and set against HSE06's band edges", "program": "VASP 6.6.1, with our DFT code for the band edges and the permittivity, and pydefect 0.10.1 for the correction", "known_error": "This sort of defect wasn't checked systematically, but donors' levels deeper than 0.1 eV were 0.4 eV from measured ones on average, and anion vacancies' 0.6 eV; formation energies were 0.5 eV off for Schottky and Frenkel pairs, nearly all in halides, and a like calculation of neutral oxygen vacancies was 0.8 eV off."}, "notes": ["An electron that might trap itself beside it wasn't sought. Only the nearest neighbours are listed, so longer bonds may be left out.", "The remaining notes are on the crystal's structure and ground state.", "The gap in r²SCAN is typically 20 to 30% too narrow, by our tests."], "caution": "Some of these results are doubtful; see the notes after them.", "values": {"host_band_gap_eV": 2.28, "stable_charges": [0], "transition_levels": [], "formation_energy_with_fermi_level_at_valence_band_top_eV": {"0": 0.01}, "formation_energy_with_fermi_level_in_mid_gap_eV": 0.01, "growth_for_these_energies": {"favours_the_defect": "most", "chemical_potentials_from_elements_at_0_K_eV": {"Ga": 0.0, "Al": -0.44}, "in_equilibrium_with": ["solid AlP from the Materials Project", "solid GaP from the Materials Project"]}}, "structure": {"cell": {"a": 5.465, "c": 10.935}, "sites": [["Ga", "4a", 0, 0, 0], ["Al", "4b", 0, 0, 0.5], ["P", "8d", 0.2496, 0.25, 0.125]], "relaxed_in": "r²SCAN", "starting_structure": "a calculated one from the Alexandria database"}, "ground_state": {"method": "r²SCAN", "program": "our DFT code", "energy_above_hull_meV_per_atom": 4, "magnetic_order": "none"}, "notes_on_the_results": {"notes": ["Charges from +2 to −2 were calculated, in a supercell of 48 atoms whose images lie 10.2 Å apart. There, at one mean-value k-point, away from Γ, VASP relaxed 17 defect structures with PBEsol, and then, with r²SCAN, the best at each charge that the defect held. A relaxation stops, often at its first step in the second functional, once it is predicted to gain under 4 meV more in the first or 8 meV in the second, and that gain is counted. One that runs out of steps may have up to 50 meV left. The size correction (after Kumagai and Oba) uses a static permittivity of 10.4.", "Aligned by the mean electrostatic potential, HSE06's valence-band top lies 0.29 eV below r²SCAN's, and its conduction-band bottom 0.08 eV above r²SCAN's, whose gap is 1.92 eV with the supercell's settings. Unless it is said below, a deep level stays put while those edges move, so its depth changes by that edge's shift.", "The defect is neutral at every Fermi level, with no level in the gap.", "At a charge of 0, it has 4 P at 2.37 Å, where Al had 4 P at 2.37 Å.", "These energies put the crystal 4 meV per atom above its competing phases of other formulas, which is within the functional's error, so it is taken as level with them, which narrows the chemical potentials' range or fixes them.", "With the Fermi level at the valence-band top, the formation energy is 1.76 eV at a charge of +2. By these runs that charge is never stable, and in a larger cell the defect may not keep it.", "Another form of this crystal is 1 meV per atom lower, so this one may be unstable to a distortion that this supercell can't hold."]}, "run_times": {"this_property": ["Our DFT code, r²SCAN single point (8 atoms, 75 k-points): 6 s on 4 vCPUs (AMD EPYC).", "Our DFT code, HSE06 single point with band energies (8 atoms, 75 k-points, bands at 3 k-points): 28 s on 16 vCPUs (AMD EPYC).", "Our DFT code, r²SCAN single point with band energies (8 atoms, 147 k-points, bands at 4 k-points): 9 s on 4 vCPUs (AMD EPYC).", "Our DFT code, r²SCAN DFPT Γ-point phonons, permittivity and Born charges with their ground state (8 atoms, 5×5×5 k-mesh, further k-points of its own for the field's response): 27 s on 16 vCPUs (AMD EPYC).", "pydefect, finite-size charge corrections, 14 runs: 2 s each on 4 vCPUs (AMD EPYC), summing to 28 s.", "Its runs, timed or not, include those on the perfect crystal, and any on an element, but not those behind its hull of competing phases."]}}